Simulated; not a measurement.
{"material": "amorphous SiO₂/largely crystalline HfO₂ with an oxide layer of 50% Mo and 50% Yb", "family": "dipole layers between amorphous silica and largely crystalline hafnia", "design": {"dopant": "Yb", "codopant": "Mo", "share": 50}, "added_cations_1e14_per_cm2": {"Mo": 3.63, "Yb": 3.63}, "method": "Learned potentials made this structure. NEP89 quenched the two films, and PET-MAD relaxed them, and then, with every mass set to 25 u, melted the middle of the stack at 5000 K, held it at 3200 K for 4.5 ps, cooled it to 1400 K in 9 ps and then to 100 K, and relaxed it. r²SCAN in VASP at 420 eV (PAW, Γ point, dipole correction) then relaxed it for up to 12 steps, towards 0.12 eV/Å. Atoms tagged 0 stayed where the potentials put them, and those tagged 2 moved as one body. A threshold shift is the vacuum step of a blank, which is the same stack with a layer of HfO₂, less this stack's. The learned potential is poor for open 4f shells, so it melted Lu in place of Yb, and only the DFT relaxation tells the two apart. There Yb is trivalent, with its 4f electrons held in the core, so their levels are left out of the gap. Our DFT code has no PAW file of Eu, Gd or Yb with 4f in the core, so VASP calculated these cells. The undoped ones are our DFT code's.", "check_against_measurements": "This method missed its check: for six elements, differences between mean shifts were 0.32 V off, where 0.25 was allowed and predicting no change gives 0.44. That supports a large change's direction, and not its size. The other quantities are unchecked. No measured shift was compared for Mo. No measured shift was compared for Yb.", "limits": "There is no silicon channel, gate metal or fixed charge, and the layer was put at the interface by hand. The potentials have no explicit long-range electrostatics. PET-MAD's energies favour large dipoles more than r²SCAN's do, so it probably exaggerates differences between layers. The slab's free faces can set its gap. The melt's height is fixed by an assumed volume for each oxide, which the added thickness mostly repeats.", "note": "This is one small glass. Its step scatters from glass to glass by 0.6 to 1.2 V, depending on the layer, so only the mean of many is a prediction. A state's shares are of its weight inside VASP's PAW spheres, and another division would give other shares.", "zero_of_the_shifts": "The blank only adds HfO₂ to HfO₂, which should shift nothing, yet its vacuum step lies 0.26 ± 0.05 V from that of the stack with no layer, for an unknown cause. So the zero of these shifts is unsure by about that much, and those from the blank were mostly more negative than the measured ones. This layer's mean shift is negative from the blank and positive from the stack with no layer, so the calculation doesn't show which way it moves a threshold.", "threshold_shift_of_all_cells_V": {"mean": -0.118, "standard_error": 0.078, "cells": 128, "mean_from_the_stack_with_no_layer": 0.147}, "r2SCAN": {"vacuum_step_hafnia_less_silica_eV": -0.179, "slab_gap_eV": 1.81, "highest_filled_state_shares": {"O": 0.95, "Si": 0.0, "Hf": 0.05, "Yb": 0.0, "Mo": 0.0}, "lowest_empty_state_shares": {"O": 0.24, "Si": 0.0, "Hf": 0.05, "Yb": 0.03, "Mo": 0.68}, "threshold_shift_V": -1.447, "largest_force_left_eV_per_angstrom": 0.699, "dopants": {"Mo": {"effective_coordination_number": 4.25, "oxygen_bond_angstrom": 1.813, "share_of_its_oxygens_on_Si": 0.11, "share_of_its_oxygens_on_Hf": 0.5}, "Yb": {"effective_coordination_number": 5.47, "oxygen_bond_angstrom": 2.213, "share_of_its_oxygens_on_Si": 0.24, "share_of_its_oxygens_on_Hf": 0.57}}, "Si_O_Si_bridges": 43, "oxygens_on_one_Si": 10, "O_O_bonds": 0}, "structure_from_the_learned_potentials": {"cell_angstrom": [10.5, 10.5, 30.0], "elements": "O O O Si O Si Si Si O O O O O O Si O Si Si O O O O O O Si O Si O O Si Si Si O Si O O O Si Si O O O O O O O O Si O O O Si O Si O O O O O O Si O Si O Si O Si O Si O Si O O O O O O O Hf O O O O O O Hf Hf Hf O Hf O Hf O O Hf O O O O O O O O O O Hf O O Hf O O O O Hf O Hf Hf O O O O Hf O Hf O O Hf O O O Hf Hf O O Hf Hf Hf Hf O Hf Hf O O Hf O O O O Yb O Yb O Mo O O Yb Mo O O O Mo O O O O Mo O O O Yb", "tags": "10100011111111100111100011000101010111110011101110101110000000100111000011211211212212221111122212121121122211221111222221211221111121222221222111111111111111111111111111", "positions_angstrom": [[6.224, 3.277, 14.366], [4.009, 0.845, 5.765], [10.024, 1.07, 13.267], [4.506, 9.771, 5.88], [3.148, 3.468, 6.233], [2.521, 4.906, 6.829], [2.837, 4.903, 9.741], [9.052, 2.031, 9.797], [1.442, 10.028, 14.747], [9.288, 5.053, 10.825], [8.959, 0.714, 10.723], [3.863, 4.983, 13.202], [1.228, 4.9, 9.882], [7.356, 7.674, 10.963], [5.008, 10.328, 11.095], [4.399, 2.02, 8.125], [7.486, 9.611, 6.072], [3.792, 1.934, 9.679], [3.551, 9.601, 11.309], [2.566, 0.838, 9.821], [4.268, 9.266, 14.542], [7.993, 0.663, 5.93], [10.472, 0.589, 6.315], [8.596, 8.468, 5.657], [5.294, 8.723, 13.432], [7.231, 5.59, 9.207], [9.773, 7.464, 6.213], [3.448, 8.718, 5.169], [9.188, 4.302, 8.343], [2.153, 9.939, 10.559], [3.411, 1.947, 6.828], [8.309, 4.527, 9.651], [0.634, 7.739, 5.324], [9.847, 0.098, 11.915], [2.069, 1.305, 7.486], [0.896, 10.258, 11.556], [0.645, 4.39, 12.534], [8.833, 7.938, 11.611], [4.538, 2.802, 17.592], [7.805, 3.048, 10.096], [2.666, 6.396, 6.121], [0.243, 10.16, 8.71], [9.75, 8.157, 10.287], [3.353, 3.411, 10.137], [9.058, 3.428, 14.574], [9.349, 5.873, 6.14], [5.814, 9.811, 9.804], [0.224, 4.256, 10.988], [1.749, 8.566, 9.728], [8.902, 1.745, 8.209], [4.855, 1.413, 10.801], [9.834, 4.478, 6.854], [3.282, 6.022, 10.815], [4.34, 5.992, 12.059], [10.411, 2.741, 10.394], [1.863, 9.152, 7.009], [10.144, 7.732, 7.79], [6.03, 9.548, 5.299], [9.42, 3.087, 6.049], [0.948, 4.583, 7.003], [9.185, 1.55, 6.608], [3.348, 5.159, 8.186], [6.428, 6.667, 10.079], [7.209, 9.273, 7.634], [2.166, 7.961, 5.895], [5.777, 9.921, 12.452], [0.216, 8.553, 9.092], [5.698, 5.739, 11.192], [1.078, 0.036, 7.37], [4.611, 9.432, 7.478], [5.838, 8.989, 8.432], [5.655, 7.423, 8.821], [6.45, 4.869, 16.815], [9.554, 7.262, 18.536], [1.672, 4.305, 24.779], [5.266, 1.596, 16.791], [4.186, 6.244, 18.619], [4.11, 0.796, 24.828], [8.151, 0.929, 17.722], [8.837, 4.681, 19.975], [1.707, 2.558, 22.822], [0.569, 2.583, 19.081], [1.67, 0.805, 24.775], [6.923, 7.799, 24.779], [1.389, 9.636, 19.556], [5.548, 4.299, 23.305], [0.3, 4.302, 23.303], [8.216, 6.048, 24.403], [6.798, 6.046, 19.388], [9.801, 2.752, 20.468], [9.283, 5.071, 17.334], [4.961, 6.03, 20.472], [1.457, 7.756, 17.084], [4.113, 4.298, 24.829], [5.548, 0.797, 23.306], [9.361, 0.801, 24.831], [3.258, 4.328, 20.586], [1.709, 9.55, 22.821], [10.221, 0.846, 21.199], [9.364, 4.3, 24.829], [7.831, 2.768, 16.863], [3.09, 7.072, 20.695], [9.68, 2.553, 23.013], [10.48, 7.533, 21.055], [3.556, 6.574, 15.575], [8.214, 9.548, 24.404], [9.684, 9.553, 23.015], [4.431, 2.548, 23.016], [6.234, 9.622, 20.555], [0.383, 4.276, 21.274], [6.958, 6.05, 22.82], [9.682, 6.05, 23.01], [6.836, 7.506, 16.837], [4.56, 2.715, 20.58], [5.652, 7.792, 21.172], [8.627, 6.704, 20.2], [8.213, 2.55, 24.406], [4.433, 9.547, 23.013], [6.959, 9.544, 22.822], [6.923, 4.302, 24.776], [1.672, 7.799, 24.773], [4.68, 10.422, 17.771], [1.709, 6.047, 22.817], [10.092, 9.526, 20.409], [8.119, 8.752, 20.37], [4.433, 6.048, 23.013], [0.297, 0.803, 23.306], [8.131, 2.288, 19.309], [0.831, 5.512, 15.673], [5.678, 4.235, 21.202], [5.031, 6.33, 16.9], [1.759, 5.592, 20.728], [9.364, 7.798, 24.825], [5.535, 3.383, 18.81], [0.3, 7.799, 23.301], [5.551, 7.797, 23.306], [2.964, 6.047, 24.401], [2.963, 2.549, 24.404], [4.113, 7.797, 24.829], [7.537, 4.155, 18.482], [2.964, 9.546, 24.403], [6.956, 2.548, 22.823], [6.92, 0.798, 24.776], [2.843, 8.62, 15.773], [5.508, 0.962, 21.133], [4.4, 8.434, 17.139], [8.945, 9.37, 12.422], [9.635, 0.018, 18.64], [9.857, 5.393, 13.919], [9.364, 6.924, 12.693], [2.819, 8.198, 18.952], [6.738, 8.258, 14.144], [0.164, 6.232, 17.321], [4.6, 7.465, 12.72], [10.333, 1.143, 16.343], [2.785, 4.578, 14.895], [7.85, 8.204, 15.608], [1.763, 2.393, 14.743], [1.187, 5.679, 18.691], [2.75, 10.255, 17.08], [7.482, 3.957, 15.256], [4.404, 9.57, 19.55], [7.727, 5.656, 14.693], [9.456, 7.472, 15.701], [3.65, 1.848, 18.71], [0.611, 1.083, 14.743], [6.641, 10.404, 18.594], [3.842, 3.948, 16.701], [8.02, 9.89, 16.14], [1.188, 0.81, 18.235]]}, "structure_after_r2SCAN": {"cell_angstrom": [10.5, 10.5, 30.0], "elements": "O O O Si O Si Si Si O O O O O O Si O Si Si O O O O O O Si O Si O O Si Si Si O Si O O O Si Si O O O O O O O O Si O O O Si O Si O O O O O O Si O Si O Si O Si O Si O Si O O O O O O O Hf O O O O O O Hf Hf Hf O Hf O Hf O O Hf O O O O O O O O O O Hf O O Hf O O O O Hf O Hf Hf O O O O Hf O Hf O O Hf O O O Hf Hf O O Hf Hf Hf Hf O Hf Hf O O Hf O O O O Yb O Yb O Mo O O Yb Mo O O O Mo O O O O Mo O O O Yb", "tags": "10100011111111100111100011000101010111110011101110101110000000100111000011211211212212221111122212121121122211221111222221211221111121222221222111111111111111111111111111", "positions_angstrom": [[6.03, 2.863, 13.95], [4.009, 0.845, 5.765], [10.053, 1.002, 13.182], [4.506, 9.771, 5.88], [3.148, 3.468, 6.233], [2.521, 4.906, 6.829], [2.845, 4.866, 9.72], [9.056, 1.985, 9.787], [1.412, 9.409, 14.226], [9.355, 4.9, 10.915], [8.933, 0.645, 10.656], [3.85, 4.753, 12.951], [1.235, 4.825, 9.865], [7.34, 7.763, 10.886], [4.992, 10.289, 11.124], [4.399, 2.02, 8.125], [7.486, 9.611, 6.072], [3.82, 1.91, 9.685], [3.534, 9.552, 11.279], [2.597, 0.81, 9.798], [4.339, 9.023, 14.763], [7.993, 0.663, 5.93], [10.472, 0.589, 6.315], [8.596, 8.468, 5.657], [5.186, 8.599, 13.459], [7.283, 5.584, 9.312], [9.773, 7.464, 6.213], [3.448, 8.718, 5.169], [9.188, 4.302, 8.343], [2.16, 9.906, 10.511], [3.411, 1.947, 6.828], [8.353, 4.496, 9.691], [0.634, 7.739, 5.324], [9.839, 0.052, 11.843], [2.069, 1.305, 7.486], [0.888, 10.226, 11.477], [0.789, 4.229, 12.526], [8.798, 7.934, 11.58], [4.068, 2.332, 17.188], [7.832, 3.016, 10.113], [2.666, 6.396, 6.121], [0.243, 10.16, 8.71], [9.777, 8.109, 10.285], [3.376, 3.389, 10.136], [8.78, 3.152, 14.147], [9.349, 5.873, 6.14], [5.801, 9.796, 9.819], [0.307, 4.112, 10.983], [1.762, 8.539, 9.672], [8.902, 1.745, 8.209], [4.859, 1.38, 10.825], [9.834, 4.478, 6.854], [3.278, 6.039, 10.723], [4.269, 5.954, 12.012], [10.452, 2.625, 10.376], [1.863, 9.152, 7.009], [10.144, 7.732, 7.79], [6.03, 9.548, 5.299], [9.42, 3.087, 6.049], [0.948, 4.583, 7.003], [9.185, 1.55, 6.608], [3.348, 5.159, 8.186], [6.429, 6.696, 10.083], [7.209, 9.273, 7.634], [2.166, 7.961, 5.895], [5.652, 9.855, 12.529], [0.217, 8.544, 9.086], [5.691, 5.842, 11.236], [1.078, 0.036, 7.37], [4.611, 9.432, 7.478], [5.838, 8.989, 8.432], [5.655, 7.423, 8.821], [6.156, 4.366, 16.453], [9.16, 6.734, 18.153], [1.253, 3.785, 24.306], [4.699, 1.111, 16.356], [3.794, 5.601, 18.251], [3.692, 0.276, 24.356], [7.863, 0.419, 17.356], [8.421, 4.168, 19.604], [1.288, 2.038, 22.349], [0.128, 2.102, 18.647], [1.252, 0.285, 24.302], [6.504, 7.279, 24.307], [1.056, 9.104, 19.196], [5.129, 3.779, 22.833], [-0.119, 3.781, 22.83], [7.797, 5.528, 23.93], [6.408, 5.51, 19.012], [9.419, 2.248, 20.065], [8.935, 4.498, 16.952], [4.569, 5.511, 20.089], [1.142, 7.275, 16.694], [3.694, 3.778, 24.357], [5.129, 0.277, 22.834], [8.942, 0.281, 24.358], [2.883, 3.824, 20.238], [1.29, 9.029, 22.348], [9.895, 0.334, 20.74], [8.945, 3.78, 24.356], [7.524, 2.246, 16.427], [2.717, 6.563, 20.284], [9.26, 2.033, 22.54], [10.057, 7.029, 20.634], [3.111, 6.049, 15.123], [7.796, 9.028, 23.932], [9.266, 9.033, 22.543], [4.012, 2.027, 22.543], [5.816, 9.123, 20.036], [0.002, 3.773, 20.822], [6.539, 5.53, 22.347], [9.264, 5.53, 22.537], [6.39, 6.962, 16.469], [4.144, 2.202, 20.138], [5.251, 7.312, 20.705], [8.2, 6.196, 19.828], [7.794, 2.03, 23.933], [4.014, 9.027, 22.54], [6.54, 9.024, 22.35], [6.504, 3.782, 24.303], [1.254, 7.278, 24.3], [4.468, 9.737, 17.018], [1.29, 5.526, 22.344], [9.734, 9.005, 19.966], [7.728, 8.258, 19.895], [4.014, 5.527, 22.54], [-0.122, 0.283, 22.833], [7.748, 1.761, 18.917], [0.506, 4.969, 15.344], [5.296, 3.697, 20.746], [4.56, 5.656, 16.512], [1.399, 5.08, 20.305], [8.946, 7.278, 24.353], [5.157, 2.821, 18.371], [-0.119, 7.279, 22.828], [5.132, 7.277, 22.833], [2.545, 5.527, 23.929], [2.544, 2.029, 23.932], [3.694, 7.277, 24.357], [7.132, 3.615, 18.142], [2.545, 9.026, 23.931], [6.538, 2.028, 22.35], [6.501, 0.278, 24.303], [2.474, 7.981, 15.415], [5.078, 0.428, 20.67], [3.948, 7.685, 16.781], [8.945, 9.344, 12.385], [9.343, -0.476, 18.219], [9.544, 5.166, 13.702], [9.234, 6.862, 12.638], [2.488, 7.716, 18.55], [6.622, 7.913, 13.84], [-0.238, 5.697, 16.955], [4.311, 7.406, 12.788], [10.478, 0.672, 16.001], [2.374, 4.141, 14.297], [7.579, 7.568, 15.359], [2.0, 1.831, 14.402], [0.84, 5.226, 18.314], [2.47, 9.713, 16.709], [7.224, 3.526, 14.929], [4.113, 9.087, 18.916], [7.429, 5.335, 14.453], [9.246, 6.874, 15.448], [3.065, 1.593, 18.338], [0.793, 0.568, 14.456], [6.305, 9.933, 18.074], [3.557, 3.586, 16.268], [7.796, 9.251, 15.903], [1.039, 0.356, 17.988]]}, "run_times": ["melt and quench of 2 cells with the learned potential PET-MAD, 64 runs (170 atoms): 2,215 to 4,688 s each on 4 vCPUs (AMD EPYC, Intel Xeon).", "r²SCAN relaxation in VASP, 128 runs (170 atoms): 1,305 to 7,396 s each on 16 vCPUs (AMD EPYC, Intel Xeon).", "HSE06 single point in VASP, 4 runs (170 atoms): 1,923 to 3,424 s each on 16 vCPUs (AMD EPYC, Intel Xeon)."]}